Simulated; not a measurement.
{"formula": "Cu2MnSn3S8", "space_group": "R-3m", "property": "altermagnetism and spin splitting", "method": {"name": "r²SCAN", "program": "dft", "known_error": "Its classing of a given order agreed with a second analysis for all 137 antiferromagnets in our tests, so it is as sure as the calculated order and structure."}, "notes": ["The values leave out spin–orbit coupling.", "The remaining notes are on the crystal's structure and ground state.", "r²SCAN can give a metal moments that are too large, or that the real one lacks, and can choose the wrong order."], "caution": "The crystal's structure or ground state is in some doubt; see the notes after the results.", "structure": {"cell": {"a": 7.406, "c": 17.94}, "sites": [["Cu", "6c", 0, 0, 0.3879], ["Mn", "3a", 0, 0, 0], ["Sn", "9d", 0.5, 0, 0.5], ["S", "6c", 0, 0, 0.251], ["S", "18h", 0.1604, 0.8396, 0.0844]], "relaxed_in": "r²SCAN", "starting_structure": "a calculated one from the Materials Project"}, "values": {"is_altermagnet": false, "largest_spin_moment_within_a_sphere_μB": 4.3}, "ground_state": {"method": "r²SCAN", "program": "dft", "energy_above_hull_meV_per_atom": 0, "magnetic_order": "antiferromagnetic"}, "notes_on_the_results": {"notes": ["In the calculated order, spins are opposed in 2/3 of the Mn–Mn pairs at 7.35 Å and in 2/3 at 7.41 Å. The real crystal's pattern can be another.", "It isn't an altermagnet, since a translation takes one spin's atoms to the other's, which makes the two spins' bands the same at every k-point. None of the orders that were searched is one.", "The remaining notes are on the crystal's structure and ground state.", "The ground state's bands, in r²SCAN, touch or overlap only slightly, and that functional can close a real gap."]}}